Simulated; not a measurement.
{"formula": "Ba2MgIn3", "space_group": "Cm", "property": "optical response and colour of a metal", "method": {"name": "r²SCAN", "program": "dft", "known_error": "In our tests on 21 metals, its reflectance near 633 nm missed the measured one by 4 percentage points in the median, but by 19 to 28 in copper, TiN and AuAl₂, and in an earlier test by 38 in VN."}, "notes": ["The spectrum is that of independent particles, without local fields or spin–orbit coupling. The free electrons' damping isn't calculated, but taken as 0.1 eV. The transitions between bands are smeared by 0.1 eV, and their lifetimes, which would smooth peaks and dips, are left out.", "A reflectance is a flat surface's at normal incidence, and the colour is that of its mirror reflection in daylight. They and ε are means over polarisations. The film is free-standing and has that mean ε, and the sunlight is AM1.5G. The sphere is far smaller than the wavelength, and a value for a range is a mean over photon energy.", "The lowest plasmon is taken as the first energy at which ε₁ rises through zero with an ε₂ under 2, or under 5 if that zero is sharp. The strongest peak of energy loss can lie far higher. Over 8 eV ε₁ often grazes zero, so the plasmon can be many eV wide, and another zero could have counted. Its energy hasn't been tested against measurement."], "values": {"unscreened_plasma_energy_of_free_electrons_eV": 2.65, "least_unscreened_plasma_energy_over_polarisations_eV": 2.29, "polarisation_of_plasmon_and_onset": "in the direction in which the crystal conducts best", "lowest_plasmon_eV": 10.17, "interband_onset_eV": null, "reflectance_percent": {"450 nm": 56, "550 nm": 56, "633 nm": 56, "650 nm": 56}, "permittivity_at_633_nm": {"ε1": 0.94, "ε2": 24}, "interband_ε2": {"0.5 eV": 27, "0.75 eV": 17, "1 eV": 20, "1.25 eV": 23, "1.5 eV": 28, "2 eV": 23, "3 eV": 13, "5 eV": 3.5}, "colour_CIELAB": {"L*": 80, "a*": 0, "b*": -1, "C*": 1}, "sunlight_absorbed_by_an_opaque_piece_percent": 45, "daylight_through_a_10_nm_film_percent": 21, "width_of_hyperbolic_range_eV": 0.0, "absorption_of_a_small_sphere_in_water_um2_per_um3": {"400 to 700 nm": 15, "700 to 1350 nm": 4.3}, "mean_interband_ε2_from_800_to_2500_nm": 22}, "structure": {"cell": {"a": 12.278, "b": 5.233, "c": 8.648, "beta": 134.42}, "sites": [["Ba", "2a", 0, 0, 0], ["Ba", "2a", 0.0985, 0, 0.6012], ["Mg", "2a", 0.3827, 0, 0.2087], ["In", "2a", 0.3909, 0, 0.579], ["In", "2a", 0.7094, 0, 0.3938], ["In", "2a", 0.7124, 0, 0.0242]], "relaxed_in": "r²SCAN", "starting_structure": "a calculated one from the Alexandria database"}, "ground_state": {"method": "r²SCAN", "program": "dft", "energy_above_hull_meV_per_atom": 5, "magnetic_order": "none"}, "notes_on_the_results": {"notes": ["The free electrons' plasma energy is 2.65 eV (3.1 along b, 2.5 at 60° from c and 2.3 at 16° from a). The plasmon is given for light polarised in the direction in which the crystal conducts best. That polarisation's ε₁ first rises through zero at 0.85 eV, but with an ε₂ of 18 that is too damped to count as a plasmon. The lowest zero that is sharp, or has little loss, is the plasmon at 10.17 eV.", "Up to 8 eV, the mean ε₂ of the transitions between bands has a local peak of 28 at 1.5 eV. For light polarised in the direction in which the crystal conducts best, the ε₂ of the transitions between bands is already over 1 at 0.3 eV, the lowest energy that is looked at, so no onset is given. A clear window, in which it stays under 1 just above the plasmon, is looked for only where the plasmon lies under 5 eV.", "At 633 nm, by axis, ε is −0.42 + 19i along b, 0.47 + 26i at 25° from c and 2.8 + 26i at 19° from a. Depending on the polarisation, the reflectance runs from 53 to 58%, a contrast of 4 points by the unrounded values.", "The absorption of a small sphere of it in water has no strong, clear peak between 0.5 and 5 eV, but rises to 143 μm² per μm³ by 5 eV. The sphere's plasmon needs ε₁ near −3.5 and a small ε₂.", "From 1.88 eV to 2.47 eV, ε₁ is negative for one polarisation and positive for another, and that is the widest of several such stretches. But to count as hyperbolic it has to be larger in size than ε₂ in both, and no such range is 0.05 eV wide. Within that stretch it comes nearest at 2.24 eV, where ε is −5.4 + 23i at 58° from c and 0.98 + 17i along b."]}, "run_times": {"this_property": ["r²SCAN single point with independent-particle optics (6 atoms, 320 k-points, 64 empty bands, k·p interpolation between the k-points): 55 min on 4 vCPUs (AMD EPYC)."]}}